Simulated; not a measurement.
{"reaction": "ZrCp(NEtMe)3 → ZrCp(NEtMe)2 + NEtMe", "what": "Loss of NEtMe from (cyclopentadienyl)tris(ethylmethylamido)zirconium as a radical, in the gas", "ligands": {"Cp": "cyclopentadienyl", "NEtMe": "ethylmethylamido"}, "about": "Each species is calculated as one uncharged molecule in vacuum, in its lowest form found, whatever its form in a real solid, liquid or vapour. Molecules are chosen to fill series, and some have never been made.", "series": ["Loss of NEtMe from MCp(NEtMe)3 as a radical, in the gas", "Loss of X from ZrCpX3 as a radical, in the gas", "Loss of NEtMe from Zr(NEtMe)3Z as a radical, in the gas", "Loss of NEtMe from Zr(NEtMe)ₙCp₄₋ₙ as a radical, in the gas"], "method": {"program": "The DFT code, in Gaussian basis sets, with all electrons and scalar relativity (X2C).", "structures": "Shapes, conformers and spins were searched with the learned potential OrbMol-v2. The lowest few of each spin were then relaxed in PBE0-D3(BJ), which also gave the harmonic vibrations. That used x2c-TZVPPall on C and H, and the energies' basis on other atoms.", "energies": "Single points on those structures, each with a search for lower electronic states, in x2c-TZVPPall (quadruple zeta from K on) with added diffuse functions, and with no counterpoise correction. Open shells are unrestricted, and so is a singlet where that lowers it. Each species has the spin that is lowest in ωB97M-V, which is the main method. ωB97M(2) is a double hybrid. Its second-order term can fail badly for a partly filled d shell, above all in the first row.", "thermal_terms": "An ideal gas at 1 bar, of rigid rotors with PBE0-D3(BJ)'s unscaled harmonic vibrations. The entropy of modes under about 100 cm⁻¹ is damped by Grimme's formula. Only one conformer counts, so entropies and free energies of floppy molecules are rough. All the methods share these terms, and the spin–orbit shift.", "charges_and_bond_orders": "Intrinsic charges and spin populations come from the DFT code's own form of intrinsic atomic orbitals, and bond orders are Wiberg–Mayer indices in similar orbitals.", "spin_orbit_coupling": "Its shift is that of self-consistent two-component PBE0, in a triple-zeta basis with spin–orbit core potentials on heavy atoms. A light degenerate radical has its first-order lowering instead, and a free F, Cl or Br atom has its hydride's shift plus that lowering (an atom's from the DFT code's built-in PBE atom)."}, "check_against_measurements": "This reaction counts as unchecked, as the check had too few cases like it. On 30 measured transition metals' bond enthalpies (nearly all to F, Cl or methyl, and none of them to Zr or Hf), ωB97M-V is off by a mean of 18 kJ/mol (4.8%), and passes the marks that were set beforehand.", "check_of_the_search": "Of 139 random reactions that were searched again, with 2.5 times the effort and other random starts, 0 of 263 species and 2 of 32 saddles came out over 4 kJ/mol lower. The largest fall in a barrier was 41 kJ/mol (13%). The reaction enthalpies moved by a mean of 0.1 kJ/mol (0.04%). That leaves out 1 whose repeat hadn't ended.", "products_less_reactants": {"enthalpy_at_298_K_kJ_per_mol": {"ωB97M-V": 340.6, "PBE0-D3(BJ)": 326.0, "r²SCAN-D4": 317.2, "ωB97M(2)": 348.5}, "agreement": "The 4 values agree on its sign. They span 31 kJ/mol, or 9% of ωB97M-V's.", "its_parts_kJ_per_mol": {"ωB97M-V electronic energy": 352.7, "spin–orbit shift": 0.0, "PBE0-D3(BJ) zero-point energy": -12.9, "heating to 298 K": 0.8}, "PBE0-D3(BJ)_entropy_at_298_K_J_per_mol_K": 204, "ωB97M-V_Gibbs_energy_at_1_bar_kJ_per_mol": {"298 K": 280, "500 K": 238, "700 K": 197}, "D3(BJ)_dispersion's_part_of_PBE0's_value_kJ_per_mol": 32.7}, "the_broken_bond_in_PBE0-D3(BJ)": {"ligand": "NEtMe", "distances_Å": {"Zr–N": 2.071}, "bond_order": 0.9, "relaxed_force_constant_N_per_m": 256, "ligand's_intrinsic_charge_e": -0.36, "ligand's_Bader_charge_e": -0.61, "electronic_energy_to_part_the_unrelaxed_fragments_kJ_per_mol": 377, "their_relaxation_afterwards_kJ_per_mol": {"the rest": -30, "the ligand": -9}}, "ceilings_on_the_rate": {"method": "A rough ceiling, as no path was searched: the equilibrium constant, times the rate at which the two products would rejoin if every collision of hard spheres 5 Å across did so, and at most kT/h. A barrier to rejoining, a change of spin or the need to line up makes the real rate lower, perhaps by powers of ten. It's the forward rate alone, in the high-pressure limit, so a small molecule at a reactor's pressure can be far slower, and a surface far faster. The rates aren't checked against measurements, and an error of 10 kJ/mol changes one 8-fold at 300 °C. The methods share their entropies, whose error can be tenfold too, and isn't in the spread.", "200 °C": {"log10_of_the_rate_per_s": {"ωB97M-V": -17.1, "PBE0-D3(BJ)": -15.5, "r²SCAN-D4": -14.5, "ωB97M(2)": -18.0}, "spread_across_methods_in_powers_of_ten": 3.5, "in_ωB97M-V": {"set_by": "the products' parting", "ΔH_kJ_per_mol": 339, "log10_of_the_prefactor_of_exp(−ΔH/RT)_per_s": 20.3}}, "300 °C": {"log10_of_the_rate_per_s": {"ωB97M-V": -10.6, "PBE0-D3(BJ)": -9.3, "r²SCAN-D4": -8.5, "ωB97M(2)": -11.3}, "spread_across_methods_in_powers_of_ten": 2.9, "in_ωB97M-V": {"set_by": "the products' parting", "ΔH_kJ_per_mol": 338, "log10_of_the_prefactor_of_exp(−ΔH/RT)_per_s": 20.2}}, "400 °C": {"log10_of_the_rate_per_s": {"ωB97M-V": -6.0, "PBE0-D3(BJ)": -4.9, "r²SCAN-D4": -4.2, "ωB97M(2)": -6.6}, "spread_across_methods_in_powers_of_ten": 2.4, "in_ωB97M-V": {"set_by": "the products' parting", "ΔH_kJ_per_mol": 336, "log10_of_the_prefactor_of_exp(−ΔH/RT)_per_s": 20.1}}}, "species": [{"species": "ZrCp(NEtMe)3", "name": "(cyclopentadienyl)tris(ethylmethylamido)zirconium", "formula": "C14H29N3Zr", "spin": "singlet", "starts_relaxed": {"by the learned potential": 48, "by DFT, until clearly higher": 2}, "in_PBE0-D3(BJ)": {"bonds_to_the_centre": [{"ligand": "Cp", "count": 1, "binds": "by 5 of its 5 possible donor atoms", "distances_Å": {"Zr–C": [2.538, 2.554, 2.568, 2.57, 2.584]}, "sum_of_those_bonds'_orders": 1.0, "ligand's_intrinsic_charge_e": -0.4}, {"ligand": "NEtMe", "count": 2, "distances_Å": {"Zr–N": 2.05}, "bond_order": 0.98, "relaxed_force_constant_N_per_m": 271, "ligand's_intrinsic_charge_e": -0.31}, {"ligand": "NEtMe", "count": 1, "distances_Å": {"Zr–N": 2.071}, "bond_order": 0.9, "relaxed_force_constant_N_per_m": 256, "ligand's_intrinsic_charge_e": -0.36}], "angles_degrees": {"Cp–Zr–N": [110, 116, 118], "N–Zr–N": [102, 103, 106]}, "centre's_charge_e": {"intrinsic": 1.36, "Bader": 2.32}, "dipole_moment_D": 0.32, "highest_filled_level_eV": -5.57, "orbital_gap_eV": 5.25, "zero_point_energy_kJ_per_mol": 1086.8, "entropy_at_298_K_J_per_mol_K": 679, "strongest_harmonic_infrared_bands_[cm⁻¹,km/mol]": [[806, 121], [1012, 228], [2958, 194], [2971, 396], [3117, 141]], "atoms_Å": "Zr 0.000 0.000 0.000; C 0.700 -2.439 -0.283; C 1.879 -1.705 -0.040; C 1.839 -1.241 1.294; C 0.630 -1.672 1.867; C -0.078 -2.409 0.891; H 0.429 -2.916 -1.212; H 2.679 -1.532 -0.745; H 2.600 -0.651 1.780; H 0.296 -1.464 2.872; H -1.047 -2.868 1.019; C -2.548 -1.579 -2.675; C -2.086 -0.160 -2.366; N -0.715 -0.064 -1.921; C 0.249 -0.276 -2.972; H -2.464 -2.206 -1.784; H -3.591 -1.584 -2.999; H -1.953 -2.037 -3.467; H -2.732 0.257 -1.590; H -2.226 0.467 -3.261; H 1.270 -0.149 -2.595; H 0.196 -1.277 -3.422; H 0.122 0.456 -3.783; C -3.806 -0.924 1.365; C -2.543 -0.354 1.997; N -1.711 0.379 1.073; C -2.228 1.709 0.817; H -4.430 -0.140 0.932; H -3.548 -1.624 0.567; H -4.408 -1.454 2.107; H -2.825 0.298 2.839; H -1.967 -1.175 2.427; H -2.281 2.306 1.739; H -1.586 2.251 0.117; H -3.234 1.690 0.377; C 3.353 2.190 1.027; C 1.838 2.191 1.188; N 1.105 1.751 0.022; C 1.180 2.691 -1.070; H 3.672 2.883 0.246; H 3.843 2.491 1.955; H 3.710 1.195 0.754; H 1.571 1.553 2.038; H 1.511 3.206 1.469; H 0.526 2.377 -1.886; H 2.192 2.798 -1.483; H 0.856 3.695 -0.754"}}, {"species": "ZrCp(NEtMe)2", "name": "(cyclopentadienyl)bis(ethylmethylamido)zirconium", "formula": "C11H21N2Zr", "spin": "doublet", "⟨S²⟩_in_ωB97M-V": 0.752, "starts_relaxed": {"by the learned potential": 40, "by DFT, until clearly higher": 2}, "in_PBE0-D3(BJ)": {"bonds_to_the_centre": [{"ligand": "Cp", "count": 1, "binds": "by 5 of its 5 possible donor atoms", "distances_Å": {"Zr–C": [2.489, 2.494, 2.518, 2.534, 2.56]}, "sum_of_those_bonds'_orders": 1.16, "ligand's_intrinsic_charge_e": -0.4}, {"ligand": "NEtMe", "count": 1, "distances_Å": {"Zr–N": 2.05}, "bond_order": 0.92, "relaxed_force_constant_N_per_m": 259, "ligand's_intrinsic_charge_e": -0.33}, {"ligand": "NEtMe", "count": 1, "distances_Å": {"Zr–N": 2.061}, "bond_order": 0.98, "relaxed_force_constant_N_per_m": 270, "ligand's_intrinsic_charge_e": -0.31}], "angles_degrees": {"Cp–Zr–N": [117, 126], "N–Zr–N": [115]}, "centre's_charge_e": {"intrinsic": 1.04, "Bader": 1.84}, "centre's_intrinsic_spin_population": 1.01, "dipole_moment_D": 0.89, "highest_filled_level_eV": -3.99, "orbital_gap_eV": 3.17, "zero_point_energy_kJ_per_mol": 796.2, "entropy_at_298_K_J_per_mol_K": 569, "strongest_harmonic_infrared_bands_[cm⁻¹,km/mol]": [[792, 105], [1286, 122], [2947, 117], [2972, 313], [3122, 82]], "atoms_Å": "Zr 0.000 0.000 0.000; C 1.345 0.077 2.146; C 0.004 -0.231 2.479; C -0.279 -1.515 1.961; C 0.871 -1.983 1.284; C 1.878 -1.003 1.421; H 1.860 0.993 2.393; H -0.664 0.386 3.060; H -1.219 -2.039 2.040; H 0.979 -2.939 0.795; H 2.873 -1.063 1.007; C -3.536 0.275 1.080; C -3.312 -0.057 -0.379; N -1.918 -0.109 -0.716; C -1.684 -0.382 -2.113; H -3.106 -0.493 1.726; H -4.602 0.346 1.302; H -3.067 1.228 1.333; H -3.819 0.696 -1.005; H -3.800 -1.016 -0.617; H -2.116 -1.338 -2.441; H -2.064 0.411 -2.775; H -0.597 -0.464 -2.326; C 1.017 2.076 -3.323; C 0.538 2.253 -1.889; N 1.201 1.405 -0.913; C 2.580 1.777 -0.720; H 0.898 1.039 -3.645; H 0.442 2.713 -3.999; H 2.069 2.343 -3.434; H 0.656 3.308 -1.597; H -0.541 2.060 -1.851; H 3.195 1.601 -1.611; H 2.674 2.844 -0.467; H 3.023 1.203 0.093"}}, {"species": "NEtMe", "name": "ethylmethylaminyl radical", "formula": "C3H8N", "smiles": "CC[N]C", "spin": "doublet", "⟨S²⟩_in_ωB97M-V": 0.754}], "run_times": ["search over shapes, conformers and spins, with the learned potential OrbMol-v2, 3 runs (12 to 47 atoms): 22 to 883 s each on 4 vCPUs (AMD EPYC, Intel Xeon).", "PBE0-D3(BJ) relaxations and vibrations, in the DFT code (47 atoms): 782 s on 32 vCPUs (AMD EPYC).", "single points in four functionals, with PBE0's charges and bond orders, in the DFT code (47 atoms): 354 s on 32 vCPUs (Intel Xeon).", "PBE0-D3(BJ) relaxations and vibrations, in the DFT code (35 atoms): 1,266 s on 16 vCPUs (AMD EPYC).", "single points in four functionals, with PBE0's charges and bond orders, in the DFT code (35 atoms): 508 s on 16 vCPUs (AMD EPYC).", "PBE0-D3(BJ) relaxations and vibrations, in the DFT code (12 atoms): 32 s on 4 vCPUs (AMD EPYC).", "single points in four functionals, with PBE0's charges and bond orders, in the DFT code (12 atoms): 47 s on 4 vCPUs (AMD EPYC).", "PBE0 single points without and with spin–orbit coupling, in the DFT code, 2 runs (35 to 47 atoms): 73 to 270 s each on 16 vCPUs (AMD EPYC).", "PBE0 single points without and with spin–orbit coupling, in the DFT code (12 atoms): 33 s on 4 vCPUs (AMD EPYC).", "PBE0-D3(BJ) single points of the two unrelaxed fragments, in the DFT code (35 atoms): 34 s on 16 vCPUs (AMD EPYC)."]}